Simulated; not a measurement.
{"material": "amorphous SiO₂/largely crystalline HfO₂ with an oxide layer of 75% Th and 25% Al", "family": "dipole layers between amorphous silica and largely crystalline hafnia", "design": {"dopant": "Th", "codopant": "Al", "share": 25}, "added_cations_1e14_per_cm2": {"Al": 1.81, "Th": 5.44}, "method": "Learned potentials made this structure. NEP89 quenched the two films, and PET-MAD relaxed them, and then, with every mass set to 25 u, melted the middle of the stack at 5000 K, held it at 3200 K for 4.5 ps, cooled it to 1400 K in 9 ps and then to 100 K, and relaxed it. r²SCAN at 500 eV (PAW, Γ point, dipole correction) then relaxed it for up to 12 steps, towards 0.12 eV/Å. Atoms tagged 0 stayed where the potentials put them, and those tagged 2 moved as one body. The undoped stacks' and crystalline oxides' values were calculated beforehand in the DFT code, with the same PAW files. A threshold shift is the vacuum step of a blank, which is the same stack with a layer of HfO₂, less this stack's.", "check_against_measurements": "This method missed its check: for six elements, differences between mean shifts were 0.32 V off, where 0.25 was allowed and predicting no change gives 0.44. That supports a large change's direction, and not its size. The other quantities are unchecked. Measured with Al alone, in other stacks: +40 mV for each 10¹⁴/cm² (Suarez-Segovia et al., IEEE Electron Device Letters), and +0.12 V for 0.56 nm of its oxide (Zheng et al., IEEE Transactions on Electron Devices, 2022). No measured shift was compared for Th.", "limits": "There is no silicon channel, gate metal or fixed charge, and the layer was put at the interface by hand. The potentials have no explicit long-range electrostatics. PET-MAD's energies favour large dipoles more than r²SCAN's do, so it probably exaggerates differences between layers. The slab's free faces can set its gap. The melt's height is fixed by an assumed volume for each oxide, which the added thickness mostly repeats.", "note": "This is one small glass. Its step scatters from glass to glass by 0.6 to 1.2 V, depending on the layer, so only the mean of many is a prediction. A state's shares are as the DFT code divides it among the atoms, and another division would give other shares.", "zero_of_the_shifts": "The blank only adds HfO₂ to HfO₂, which should shift nothing, yet its vacuum step lies 0.26 ± 0.05 V from that of the stack with no layer, for an unknown cause. So the zero of these shifts is unsure by about that much, and those from the blank were mostly more negative than the measured ones. This layer's mean shift is negative from the blank and positive from the stack with no layer, so the calculation doesn't show which way it moves a threshold.", "threshold_shift_of_all_cells_V": {"mean": -0.252, "standard_error": 0.064, "cells": 127, "mean_from_the_stack_with_no_layer": 0.019}, "r2SCAN": {"vacuum_step_hafnia_less_silica_eV": -1.263, "slab_gap_eV": 4.53, "highest_filled_state_shares": {"Si": 0.0, "O": 0.94, "Hf": 0.02, "Th": 0.03, "Al": 0.01}, "lowest_empty_state_shares": {"Si": 0.0, "O": 0.39, "Hf": 0.58, "Th": 0.02, "Al": 0.0}, "threshold_shift_V": -0.281, "largest_force_left_eV_per_angstrom": 0.075, "dopants": {"Al": {"effective_coordination_number": 4.28, "oxygen_bond_angstrom": 1.823, "share_of_its_oxygens_on_Si": 0.0, "share_of_its_oxygens_on_Hf": 0.62}, "Th": {"effective_coordination_number": 5.72, "oxygen_bond_angstrom": 2.359, "share_of_its_oxygens_on_Si": 0.38, "share_of_its_oxygens_on_Hf": 0.5}}, "Si_O_Si_bridges": 44, "oxygens_on_one_Si": 8, "O_O_bonds": 0}, "structure_from_the_learned_potentials": {"cell_angstrom": [10.5, 10.5, 29.0], "elements": "Si O Si Si Si O O O O Si O O Si O O O O O Si O O Si O O Si Si O Si O Si O O O O Si O O Si O Si O O O Si Si O Si Si Si O Si O O O Si O O O O O O O O Si O O O O O Si O O Hf O Hf O O O O O O Hf O O O Hf Hf O Hf O O Hf Hf Hf O O Hf O Hf O O Hf Hf Hf O Hf O O O Hf O O Hf Hf Hf O O O O O O Hf O O Hf O O O O O O O O O O Hf O O Hf Hf O O O O O O O O Th Th O O Al O O O Th O O Th Th O Th O O O Al", "tags": "00001001110001000001110011011001110110111000011011000011100110111100100022121212221221212222211121112112212222112212212112211122222111111211111111111111111111111111111", "positions_angstrom": [[8.664, 9.329, 6.107], [10.185, 8.838, 6.046], [7.684, 6.596, 5.96], [7.259, 2.282, 8.386], [8.933, 8.483, 10.95], [2.057, 10.131, 6.028], [5.978, 1.662, 7.592], [2.374, 5.93, 11.167], [3.463, 9.652, 12.868], [2.745, 2.331, 8.993], [9.453, 3.037, 5.113], [3.985, 9.291, 7.503], [4.941, 5.082, 6.133], [0.001, 0.23, 9.574], [10.035, 4.465, 7.362], [1.264, 8.725, 8.092], [8.048, 9.364, 7.627], [1.68, 3.224, 8.159], [7.469, 8.053, 8.426], [4.451, 0.855, 14.7], [3.585, 7.27, 9.257], [5.204, 1.268, 13.29], [6.226, 5.941, 5.617], [8.746, 0.332, 5.496], [5.193, 4.356, 9.076], [3.793, 6.436, 10.637], [8.416, 2.32, 7.27], [9.212, 0.844, 10.437], [4.088, 3.195, 9.222], [5.539, 1.998, 6.046], [4.389, 0.881, 5.776], [10.45, 5.549, 12.331], [10.285, 8.198, 10.118], [7.968, 1.414, 9.551], [3.386, 0.126, 6.817], [2.275, 1.773, 10.437], [0.496, 4.798, 9.848], [2.026, 5.938, 5.98], [8.622, 10.036, 11.226], [3.515, 9.108, 11.354], [6.681, 3.682, 9.024], [6.88, 1.986, 5.123], [7.811, 8.13, 5.358], [4.512, 8.522, 8.804], [0.859, 4.606, 8.276], [9.492, 1.838, 11.665], [2.436, 2.161, 12.017], [1.22, 8.806, 6.47], [1.104, 4.95, 11.36], [4.95, 5.322, 10.385], [9.922, 4.499, 5.733], [8.8, 5.603, 5.338], [1.813, 5.718, 7.581], [5.887, 7.891, 8.286], [9.26, 6.402, 13.072], [1.772, 3.655, 12.06], [4.184, 7.593, 11.738], [4.932, 5.23, 7.736], [3.539, 5.602, 5.515], [2.048, 9.264, 10.652], [4.051, 1.984, 12.343], [0.9, 5.006, 5.217], [4.546, 9.521, 10.124], [0.835, 9.292, 9.561], [7.76, 7.913, 10.0], [9.092, 7.862, 12.4], [4.967, 3.49, 5.822], [1.839, 7.519, 5.727], [10.198, 1.984, 15.675], [8.409, 1.913, 5.699], [7.998, 6.759, 7.574], [3.024, 1.074, 8.061], [6.274, 5.279, 22.361], [7.386, 3.53, 22.071], [4.874, 10.465, 19.744], [10.107, 0.027, 21.873], [3.587, 8.768, 15.668], [7.716, 1.78, 23.885], [8.593, 9.899, 17.142], [4.907, 1.777, 23.837], [10.106, 3.522, 21.869], [3.61, 0.027, 23.46], [7.836, 5.159, 16.125], [2.137, 0.026, 22.068], [7.387, 0.032, 22.071], [2.526, 7.871, 17.214], [1.022, 1.776, 22.35], [3.842, 2.721, 18.398], [1.024, 8.777, 22.353], [2.465, 8.778, 23.882], [2.465, 1.779, 23.876], [8.862, 3.527, 23.458], [1.024, 5.276, 22.351], [10.064, 3.544, 19.634], [8.901, 5.307, 19.632], [9.782, 9.997, 14.471], [6.275, 8.781, 22.359], [5.747, 1.744, 20.227], [10.076, 7.122, 19.607], [6.144, 5.304, 20.24], [4.858, 0.03, 21.877], [4.875, 6.936, 19.732], [9.327, 8.518, 15.693], [8.861, 0.029, 23.46], [7.718, 5.278, 23.887], [2.034, 1.689, 18.375], [10.159, 1.778, 23.829], [4.908, 5.278, 23.836], [2.136, 7.027, 22.069], [6.271, 1.78, 22.36], [3.622, 5.268, 19.584], [6.301, 3.705, 18.147], [3.61, 7.026, 23.461], [3.608, 3.527, 23.46], [10.077, 0.003, 19.795], [10.104, 7.026, 21.869], [4.908, 8.776, 23.832], [2.69, 1.151, 16.556], [2.465, 5.277, 23.882], [3.654, 8.24, 18.829], [6.266, 6.96, 18.206], [8.864, 7.027, 23.461], [7.718, 8.783, 23.886], [8.876, 1.648, 19.341], [5.038, 3.623, 19.72], [8.86, 3.588, 14.08], [4.857, 7.027, 21.876], [10.16, 5.275, 23.826], [4.857, 3.527, 21.877], [2.137, 3.529, 22.064], [10.16, 8.772, 23.829], [5.924, 10.334, 18.019], [0.712, 8.778, 20.199], [5.99, 8.735, 20.187], [3.035, 0.348, 19.382], [7.341, 8.759, 18.309], [8.703, 8.939, 19.76], [7.386, 7.03, 22.076], [8.987, 1.495, 17.218], [7.563, 5.294, 18.084], [0.347, 0.562, 17.997], [7.233, 8.344, 15.277], [0.912, 8.691, 16.206], [0.845, 5.253, 20.246], [8.854, 7.271, 17.798], [6.353, 2.436, 13.504], [1.086, 6.729, 18.276], [4.755, 6.198, 14.522], [5.151, 1.89, 16.647], [8.624, 1.399, 13.695], [1.25, 3.694, 18.298], [0.817, 1.832, 20.231], [2.02, 5.258, 18.802], [1.629, 1.288, 13.11], [9.728, 6.679, 14.624], [7.764, 5.814, 12.955], [5.328, 8.465, 14.209], [7.392, 1.759, 16.01], [1.872, 4.65, 15.114], [6.632, 4.59, 14.366], [10.32, 4.321, 15.62], [6.148, 10.456, 13.028], [1.996, 10.441, 14.817], [9.207, 3.596, 17.71], [3.166, 6.017, 16.998], [4.702, 3.803, 15.612], [3.538, 5.169, 15.471]]}, "structure_after_r2SCAN": {"cell_angstrom": [10.5, 10.5, 29.0], "elements": "Si O Si Si Si O O O O Si O O Si O O O O O Si O O Si O O Si Si O Si O Si O O O O Si O O Si O Si O O O Si Si O Si Si Si O Si O O O Si O O O O O O O O Si O O O O O Si O O Hf O Hf O O O O O O Hf O O O Hf Hf O Hf O O Hf Hf Hf O O Hf O Hf O O Hf Hf Hf O Hf O O O Hf O O Hf Hf Hf O O O O O O Hf O O Hf O O O O O O O O O O Hf O O Hf Hf O O O O O O O O Th Th O O Al O O O Th O O Th Th O Th O O O Al", "tags": "00001001110001000001110011011001110110111000011011000011100110111100100022121212221221212222211121112112212222112212212112211122222111111211111111111111111111111111111", "positions_angstrom": [[8.664, 9.329, 6.107], [10.185, 8.838, 6.046], [7.684, 6.596, 5.96], [7.259, 2.282, 8.386], [8.944, 8.594, 10.934], [2.057, 10.131, 6.028], [5.978, 1.662, 7.592], [2.409, 5.903, 11.136], [3.253, 9.579, 12.854], [2.748, 2.335, 8.978], [9.453, 3.037, 5.113], [3.985, 9.291, 7.503], [4.941, 5.082, 6.133], [0.008, 0.244, 9.391], [10.035, 4.465, 7.362], [1.264, 8.725, 8.092], [8.048, 9.364, 7.627], [1.68, 3.224, 8.159], [7.469, 8.053, 8.426], [4.866, 0.533, 14.486], [3.591, 7.254, 9.228], [5.284, 1.052, 12.969], [6.226, 5.941, 5.617], [8.746, 0.332, 5.496], [5.197, 4.355, 9.074], [3.81, 6.442, 10.613], [8.416, 2.32, 7.27], [9.285, 0.918, 10.265], [4.086, 3.203, 9.234], [5.539, 1.998, 6.046], [4.389, 0.881, 5.776], [10.489, 5.584, 12.264], [10.24, 8.241, 10.056], [7.91, 1.32, 9.494], [3.386, 0.126, 6.817], [2.239, 1.748, 10.386], [0.495, 4.809, 9.833], [2.026, 5.938, 5.98], [8.802, 10.178, 11.259], [3.468, 9.115, 11.328], [6.687, 3.676, 9.034], [6.88, 1.986, 5.123], [7.811, 8.13, 5.358], [4.512, 8.522, 8.804], [0.859, 4.606, 8.276], [9.646, 2.054, 11.313], [2.354, 2.098, 11.966], [1.22, 8.806, 6.47], [1.135, 4.933, 11.324], [4.982, 5.33, 10.383], [9.922, 4.499, 5.733], [8.8, 5.603, 5.338], [1.813, 5.718, 7.581], [5.887, 7.891, 8.286], [9.258, 6.435, 12.915], [1.791, 3.636, 12.029], [4.182, 7.614, 11.695], [4.932, 5.23, 7.736], [3.539, 5.602, 5.515], [2.008, 9.269, 10.614], [3.951, 1.838, 12.345], [0.9, 5.006, 5.217], [4.483, 9.542, 10.091], [0.822, 9.308, 9.517], [7.727, 8.063, 10.018], [9.158, 7.959, 12.375], [4.967, 3.49, 5.822], [1.839, 7.519, 5.727], [10.344, 2.04, 15.263], [8.409, 1.913, 5.699], [7.998, 6.759, 7.574], [3.024, 1.074, 8.061], [6.349, 5.121, 21.842], [7.46, 3.371, 21.551], [4.87, 10.252, 19.27], [10.182, -0.131, 21.354], [3.511, 8.692, 15.49], [7.791, 1.622, 23.365], [8.829, 9.874, 17.152], [4.982, 1.619, 23.317], [10.181, 3.364, 21.35], [3.684, -0.132, 22.94], [7.702, 5.078, 15.706], [2.212, -0.132, 21.548], [7.462, -0.127, 21.552], [2.516, 7.774, 16.987], [1.097, 1.618, 21.831], [3.864, 2.729, 17.939], [1.099, 8.618, 21.833], [2.54, 8.62, 23.363], [2.539, 1.621, 23.357], [8.936, 3.369, 22.938], [1.098, 5.117, 21.832], [10.146, 3.433, 19.18], [8.952, 5.185, 19.204], [9.835, 9.996, 14.382], [6.349, 8.623, 21.84], [5.769, 1.565, 19.705], [10.068, 6.969, 19.147], [6.234, 5.155, 19.722], [4.933, -0.129, 21.357], [4.908, 6.756, 19.248], [9.349, 8.436, 15.561], [8.936, -0.129, 22.94], [7.793, 5.12, 23.368], [2.105, 1.658, 17.91], [10.234, 1.62, 23.31], [4.983, 5.12, 23.316], [2.211, 6.868, 21.55], [6.346, 1.622, 21.841], [3.662, 5.114, 19.238], [6.382, 3.504, 17.705], [3.685, 6.868, 22.942], [3.682, 3.368, 22.94], [10.042, -0.242, 19.181], [10.179, 6.868, 21.35], [4.982, 8.618, 23.313], [2.827, 1.191, 16.074], [2.54, 5.118, 23.362], [3.683, 8.187, 18.556], [6.266, 6.792, 17.722], [8.938, 6.869, 22.941], [7.792, 8.625, 23.367], [8.998, 1.575, 18.909], [5.097, 3.473, 19.267], [8.898, 3.647, 13.761], [4.931, 6.869, 21.357], [10.234, 5.117, 23.307], [4.931, 3.369, 21.358], [2.212, 3.37, 21.545], [10.234, 8.614, 23.309], [5.924, 10.2, 17.547], [0.788, 8.648, 19.618], [6.064, 8.56, 19.678], [3.098, 0.255, 18.819], [7.287, 8.617, 17.803], [8.724, 8.666, 19.361], [7.461, 6.872, 21.557], [9.118, 1.46, 16.807], [7.571, 5.141, 17.668], [0.475, 0.529, 17.433], [7.234, 8.489, 15.498], [0.883, 8.587, 16.03], [0.944, 5.077, 19.761], [8.91, 7.136, 17.334], [6.484, 2.176, 13.045], [1.068, 6.509, 17.784], [4.84, 6.196, 14.288], [5.287, 1.787, 16.294], [8.912, 1.478, 13.389], [1.267, 3.629, 17.729], [0.933, 1.742, 19.714], [2.125, 5.117, 18.309], [1.394, 1.238, 12.933], [9.691, 6.651, 14.481], [7.765, 5.908, 12.673], [5.274, 8.525, 14.111], [7.558, 1.567, 15.576], [1.98, 4.769, 14.816], [6.625, 4.491, 13.915], [10.43, 4.367, 15.33], [5.882, 10.121, 12.467], [1.775, 10.367, 14.681], [9.22, 3.541, 17.268], [3.303, 5.92, 16.799], [4.768, 3.709, 15.185], [3.664, 5.137, 15.208]]}, "run_times": ["melt and quench of 2 cells with the learned potential PET-MAD, 64 runs (167 atoms): 3,600 to 5,682 s each on 4 vCPUs (AMD EPYC).", "r²SCAN relaxation, 127 runs (167 atoms): 162 to 1,112 s each on 16 vCPUs (AMD EPYC, Intel Xeon).", "HSE06 single point, 4 runs (167 atoms): 688 to 862 s each on 16 vCPUs (AMD EPYC, Intel Xeon)."]}